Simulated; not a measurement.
{"formula": "LaPO4", "space_group": "P6_222", "property": "elastic stiffness", "method": {"name": "r²SCAN, from the stresses under strains of about 1% with the atoms relaxed, at 0 K", "program": "dft", "known_error": "In our tests of r²SCAN on semiconductors and insulators without moments, the bulk modulus was typically 6% from the measured one (167 crystals), and the shear modulus 4%, mostly too high (57)."}, "notes": ["The constants are the independent ones, in Voigt's notation, with x along a and y in the plane of a and b.", "The first three moduli are a polycrystal's, as Hill's means of Reuss's and Voigt's bounds, and they give the sound speeds and the Debye temperature. The hydrostatic bulk modulus is a single crystal's, in the limit of zero pressure. The minimum conductivity is Cahill's estimate of what vibrations alone would carry in the same solid fully disordered, at high temperature, and isn't the crystal's.", "An elastically stable crystal can still have unstable vibrations.", "The remaining notes are on the crystal's structure and ground state.", "A real form can lie above another if it is made at high pressure or temperature. DFT can also misrank two forms, as r²SCAN puts rutile above anatase, and hcp Co above bcc.", "The gap in r²SCAN is typically 20 to 30% too narrow, by our tests."], "values": {"bulk_modulus_GPa": 97.7, "shear_modulus_GPa": 46.0, "young_modulus_GPa": 119, "poisson_ratio": 0.3, "elastically_stable": true, "elastic_constants_GPa": {"C11": 155, "C12": 58.8, "C13": 59.6, "C33": 225, "C44": 35.5}, "density_g_per_cm3": 3.97, "hydrostatic_bulk_modulus_GPa": 96.4, "bulk_modulus_bounds_GPa": [96.4, 99.0], "shear_modulus_bounds_GPa": [44.4, 47.6], "universal_anisotropy_index": 0.38, "bulk_over_shear_modulus": 2.12, "young_moduli_along_x_y_z_GPa": [126, 126, 192], "linear_compressibilities_along_x_y_z_per_TPa": [4.03, 4.03, 2.31], "longitudinal_sound_speed_km_per_s": 6.33, "transverse_sound_speed_km_per_s": 3.4, "mean_sound_speed_km_per_s": 3.8, "debye_temperature_K": 446, "minimum_lattice_thermal_conductivity_W_per_m_K": 1.1}, "measured": ["Measured on LaPO4 (monazite, P21/c): Poisson's ratio 0.28.", "Measured on LaPO4 (monazite, P21/c): Young's modulus 140 GPa.", "Measured on LaPO4 (monazite, P21/c): Young's modulus 133 GPa.", "Measured on LaPO4 (P21/c): Young's modulus 133 GPa (polycrystal).", "Measured on LaPO4 (P21/c): bulk modulus 125 GPa (single crystal, high-pressure single-crystal X-ray diffraction).", "Measured on LaPO4 (P21/c): bulk modulus 117 GPa (polycrystal).", "Measured on LaPO4 (monazite, P21/c): density 5.08 g/cm³ (calculated from cell).", "Measured on LaPO4 (P21/c): shear modulus 51 GPa (polycrystal).", "Measured on LaPO4 (P21/c): shear modulus 58 GPa (polycrystal).", "Measured on LaPO4 (monazite, P21/c): shear modulus 52 GPa."], "structure": {"cell": {"a": 7.239, "c": 6.464}, "sites": [["La", "3c", 0.5, 0, 0], ["P", "3d", 0.5, 0, 0.5], ["O", "12k", 0.136, 0.4477, 0.3121]], "relaxed_in": "r²SCAN", "starting_structure": "a calculated one from the Materials Project"}, "ground_state": {"method": "r²SCAN", "program": "dft", "energy_above_hull_meV_per_atom": 36, "magnetic_order": "none"}, "notes_on_the_results": {"notes": ["The remaining notes are on the crystal's structure and ground state.", "The crystal lies 36 meV per atom above another structure of this formula, a measured one (COD 9001647) in space group P2_1/c."]}, "run_times": {"this_property": ["r²SCAN relaxation in a fixed cell for the elastic constants, 5 runs (18 atoms, 80 k-points): from 8 s (2 steps) to 28 s (6 steps) on 16 vCPUs (AMD EPYC), summing to 77 s."]}}